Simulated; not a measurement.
{"formula": "ZnFeF5·2H2O", "space_group": "Imma", "property": "relaxed structure and formation energy", "method": {"name": "r²SCAN+U (U = 2.5 eV on Fe)", "program": "dft", "known_error": "On oxides and halides with a U in our tests, it missed measured formation enthalpies by 0.03 eV per atom and volumes by 1% on average. Its competing phases and elements may have used any of our builds. Put on one zero, their energies agreed within 0.13 meV per atom in nine of ten, but about one magnetic run in fifty ended in another state."}, "notes": ["A learned potential took the relaxation's first steps, and DFT finished it. No distortion of lower symmetry was looked for, except any that an order of spins or orbitals brings, so the crystal may be unstable against one.", "The hull is built from a list of measured and predicted phases of these elements, in the same method. Most of those were relaxed by a learned potential and then loosely by DFT, which in a few left the potential's cell as it was.", "The energies of the metals with a U, and of O₂, F₂ and Cl₂, each have a shift that is fitted to measured formation enthalpies.", "In our tests on fluorides of Cr and Co, the method favoured the metal's higher valence by about 0.2 eV per metal atom, which bears on the energy above the hull.", "The formation energy leaves out zero-point energy, which matters with so much hydrogen.", "A label such as F1 counts that element's sites, in the structure's order.", "In our tests on five chlorides and bromides, the gap in r²SCAN with a U was up to 1.5 eV too narrow. We have tested no fluoride, whose gap may be several eV too narrow.", "r²SCAN+U can choose the wrong magnetic order, or give one to a crystal that really has none."], "values": {"formation_energy_eV_per_atom": -1.928, "energy_above_hull_meV_per_atom": 0, "band_gap_eV": 3.28, "gap_is_direct": true, "least_direct_gap_eV": 3.28, "density_g_per_cm3": 3.21, "volume_Å3_per_atom": 10.04, "magnetic_order": "antiferromagnetic", "kind_of_order_is_decided_in_this_method": true, "net_moment_μB_per_formula_unit": 0.0, "dimensions_of_bonding": 3, "is_polar": false, "nearest_neighbours_Å": {"O–H": 0.97, "H–F": 1.84, "Fe–F": 1.93, "Zn–O": 2.02}, "neighbours": {"Zn": "2 O at 2.02 Å and 4 F at 2.06 Å [ZnO₂F₄ octahedron, angles 83 to 97°]", "Fe": "6 F (4 at 1.93 and 2 at 1.95 Å) [FeF₆ octahedron]", "O": "2 H at 0.97 Å (107° apart) and 1 Zn at 2.02 Å", "H": "1 O at 0.97 Å, facing 1 F at 1.84 Å (O–H···F 174°)", "F1": "2 Fe at 1.95 Å (148° apart)", "F2": "1 H at 1.84 Å (bonded to another atom), 1 Fe at 1.93 Å and 1 Zn at 2.06 Å (Fe–F–Zn 133°)"}, "shortest_distances_of_other_pairs_Å": {"Zn–Fe": 3.66, "Fe–Fe": 3.74}, "lowest_mixture_of_other_formulas": [{"formula": "FeF3·2H2O", "space_group": "P2_1/c", "share_of_atoms": 0.769, "formation_energy_eV_per_atom": -1.725, "structure_is_by_analogy": true}, {"formula": "ZnF2", "space_group": "P4_2/mnm", "share_of_atoms": 0.231, "formation_energy_eV_per_atom": -2.605, "structure_is_from": "the Materials Project"}], "energy_above_that_mixture_meV_per_atom": 0}, "measured": ["Measured at 2 K, in space group Imm2: a = 7.451 Å, b = 10.747 Å and c = 6.524 Å (Laligant et al., Journal of Solid State Chemistry, 1987; COD 1000231). The relaxed volume is the same. The relaxed crystal is more symmetric than the measured one: its cell's shape differs by strains of up to 1.1%, and its atoms are displaced by up to 0.19 Å.", "Measured on ZnFeH4O2F5 (Imm2): volume 10.05 Å³/atom (diffraction)."], "structure": {"cell": {"a": 7.489, "b": 10.812, "c": 6.449}, "sites": [["Zn", "4a", 0, 0, 0], ["Fe", "4c", 0.25, 0.25, 0.25], ["O", "8h", 0, 0.0565, 0.7012], ["H", "16j", 0.1044, 0.0837, 0.6239], ["F", "4e", 0, 0.25, 0.3335], ["F", "16j", 0.2058, 0.1233, 0.045]], "relaxed_in": "r²SCAN+U (U = 2.5 eV on Fe)", "before_relaxation": {"source": "a calculated one from the Alexandria database", "space_group": "Imma", "cell": {"a": 7.602, "b": 11.027, "c": 6.465}, "sites": [["Zn", "4a", 0, 0, 0], ["Fe", "4c", 0.25, 0.25, 0.25], ["O", "8h", 0, 0.058, 0.7016], ["H", "16j", 0.1045, 0.0856, 0.625], ["F", "4e", 0, 0.25, 0.331], ["F", "16j", 0.2091, 0.1243, 0.0424]]}}, "notes_on_the_results": {"notes": ["Through its 2 O and 4 F, Zn shares corners with 4 Fe. Through its 6 F, Fe shares corners with 4 Zn and 2 Fe (Fe–F–Fe 148°).", "The formation energy is relative to hcp Zn, Fe's fitted energy, O₂'s fitted energy, H₂ molecules and F₂'s fitted energy.", "No other structure of this formula was found to lie lower.", "Occupations of the d shells' natural orbitals, out of 1 for each spin, with U = 2.5 eV on Fe: Fe, majority 0.99 × 5 and minority 0.21, 0.19, 0.08, 0.07 × 2.", "The band gap is direct, at the zone-boundary point k = (0.5, 0, 0.5). Here k is in the reciprocal axes of the conventional cell."]}, "run_times": {"relaxation_and_ground_state": ["The learned potential PET-OMat, first guess at the structure, which DFT may not use (26 atoms): 7 s on 4 vCPUs (Intel Xeon).", "r²SCAN+U single point, 6 runs (26 atoms, spin-polarised): from 17 s (3×3×3 k-mesh, light settings) to 38 s (32 k-points, light settings) on 4 vCPUs (Intel Xeon), summing to 2.8 min.", "r²SCAN+U single point, 9 runs (spin-polarised): from 5 s (52 atoms, 16 k-points, light settings) to 28 s (26 atoms, 144 k-points) on 16 vCPUs, summing to 2.2 min.", "r²SCAN+U relaxation, 2 runs (26 atoms, 45 k-points, spin-polarised): 24 s (7 steps) and 28 s (6 steps) on 16 vCPUs (Intel Xeon).", "r²SCAN+U single point (26 atoms, 3×3×3 k-mesh, light settings): 69 s on 4 vCPUs (Intel Xeon).", "r²SCAN+U single point with band energies, 3 runs (26 atoms, 144 k-points, spin-polarised): from 25 s (bands at 26 k-points) to 48 s (bands at 74 k-points) on 16 vCPUs (Intel Xeon), summing to 1.9 min.", "Together these used 96 vCPU-minutes."]}}